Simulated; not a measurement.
{"formula": "La5YCu6", "space_group": "Immm", "property": "plasma frequency and Fermi velocity", "method": {"name": "r²SCAN", "program": "The DFT code and BoltzTraP2 26.3.1", "known_error": "In our tests on 28 metals, its plasma frequencies missed the measured ones by 13% in the median and were mostly too high, most of all in the magnets Fe and FeSn, at 1.7 and 2.6 times the measured."}, "notes": ["BoltzTraP2 interpolated the bands from 2236 irreducible k-points. The sums over the Fermi surface are at 300 K, without spin–orbit coupling. The plasma frequency is Drude's, unscreened. All electrons are taken to have one mean free path λ, which isn't calculated. Correlations that make electrons heavier are left out."], "values": {"plasma_frequency_eV": 4.14, "rms_fermi_velocity_1e5_m_per_s": 4.87, "resistivity_times_mean_free_path_1e-16_ohm_m2": 14.7, "lowest_plasma_frequency_eV": 4.01, "highest_plasma_frequency_eV": 4.29, "resistivity_times_mean_free_path_along_best_axis_1e-16_ohm_m2": 13.6, "resistivity_times_mean_free_path_along_worst_axis_1e-16_ohm_m2": 15.7}, "structure": {"cell": {"a": 5.103, "b": 7.232, "c": 15.374}, "sites": [["La", "2a", 0, 0, 0], ["La", "4i", 0, 0, 0.3297], ["La", "4j", 0.5, 0, 0.1642], ["Y", "2d", 0.5, 0, 0.5], ["Cu", "4h", 0, 0.2207, 0.5], ["Cu", "8l", 0, 0.2655, 0.1597]], "relaxed_in": "r²SCAN", "starting_structure": "a calculated one from the Alexandria database"}, "ground_state": {"method": "r²SCAN", "program": "dft", "energy_above_hull_meV_per_atom": 50, "magnetic_order": "none"}, "notes_on_the_results": {"notes": ["The plasma frequency is 4.29 eV along a, 4.11 along c and 4.01 along b, with a root mean square of 4.14. On their own k-mesh, these sums have 0.65 states per eV and atom at the Fermi level.", "The resistivity times λ is 13.6 × 10⁻¹⁶ Ω m² along a, 15.0 along c and 15.7 along b, with a harmonic mean of 14.7."]}, "run_times": {"this_property": ["r²SCAN single point with band energies, 12 runs (12 atoms, 160 k-points): from 9 s (bands at 50 k-points) to 49 s (bands at 745 k-points) on 16 vCPUs (AMD EPYC), summing to 7.2 min.", "BoltzTraP2, band interpolation and Boltzmann transport, 5 runs (12 atoms, 10 bands): from 3 s (50 irreducible k-points) to 27 s (2,236 irreducible k-points) on 4 vCPUs (Intel Xeon), summing to 45 s.", "Together these used 2.0 vCPU-hours."]}}